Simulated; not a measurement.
{"formula": "PmYU2P4", "space_group": "P2/m", "property": "magnetic ground state among collinear orders", "method": {"name": "r²SCAN", "program": "our DFT code", "known_error": "On compounds of Ce, Yb and the actinides in our tests, it told rightly whether a magnet has a net moment or is an antiferromagnet in 29 of 41, and gave moments to 30 of 43 that have no magnetic order."}, "notes": ["The moments are spins alone, and a site's is that within a sphere whose radius is about 0.4 of its atom's shortest bond.", "A label such as U1 counts that element's sites, in the structure's order.", "Pm is calculated as trivalent, with its 4f electrons held in the core, so their moment and levels are left out. Its PAW file is pslibrary's, regenerated with an added f projector that was set by agreement with VASP.", "A partly filled 5f shell has several states in r²SCAN, and a calculation can end in one that is up to 0.1 eV per atom above the lowest, with another gap and another ranking of the magnetic orders. In our tests, r²SCAN's volumes for metals with moments on uranium ran from 4% too small to 7% too large.", "The moments on uranium are the spins alone, without the orbital moment, which opposes the spin and is usually as large or larger. The real moments on uranium, and their order, may be quite different, and in many such metals they vanish.", "The fillings of the 5f orbitals in these states weren't compared, so some of the difference between them may not be a coupling of the spins.", "Spin–orbit coupling, which is left out, splits the 5f bands of uranium, and DFT can miss strong correlation in them, so the real states at the Fermi level may be quite different.", "r²SCAN can give a metal moments that are too large, or that the real one lacks, and can choose the wrong order."], "caution": "Some of these results are doubtful; see the notes after them.", "values": {"magnetic_order_without_4f_moments": "antiferromagnetic", "kind_of_order_is_decided_in_this_method": true, "net_moment_without_4f_moments_μB_per_formula_unit": 0.0, "site_moments_without_4f_moments_μB": {"U1": [2.24, -2.24], "U2": [2.16, -2.16], "P1": [0.06, -0.06], "P2": [0.06, -0.06]}, "list_of_orders": [{"order": "the ground state's order (spins opposed in none of the U1–U1 pairs at 4.01 Å, none of the U1–U2 pairs at 4.01 Å, none of the U2–U2 pairs at 4.01 Å and all of the U1–U1 pairs at 7.12 Å)", "energy_meV_per_magnetic_atom": -24}, {"order": "parallel spins", "energy_meV_per_magnetic_atom": 0}, {"order": "spins opposed in none of the U1–U1 pairs at 4.01 Å, half of the U1–U2 pairs at 4.01 Å, none of the U2–U2 pairs at 4.01 Å and all of the U1–U1 pairs at 7.12 Å", "energy_meV_per_magnetic_atom": 66}, {"order": "spins opposed in all of the U1–U1 pairs at 4.01 Å, half of the U1–U2 pairs at 4.01 Å, none of the U2–U2 pairs at 4.01 Å and none of the U1–U1 pairs at 7.12 Å", "energy_meV_per_magnetic_atom": 73}]}, "structure": {"cell": {"a": 6.948, "b": 4.011, "c": 7.117, "beta": 108.96}, "sites": [["Pm", "1a", 0, 0, 0], ["Y", "1e", 0.5, 0.5, 0], ["U", "1f", 0, 0.5, 0.5], ["U", "1g", 0.5, 0, 0.5], ["P", "2m", 0.2529, 0, 0.747], ["P", "2n", 0.2556, 0.5, 0.2558]], "relaxed_in": "r²SCAN", "starting_structure": "a calculated one from the Alexandria database"}, "ground_state": {"method": "r²SCAN", "program": "our DFT code", "energy_above_hull_meV_per_atom": 0}, "notes_on_the_results": {"notes": ["By their coarse meshes of k-points, the list's energies can be several meV off.", "Spins are parallel out to 6.95 Å, and opposed in all of the U1–U1 pairs at 7.12 Å and in all of the U2–U2 pairs at 7.12 Å. The spins form alternating (001) layers, 6.7 Å apart.", "This is the lowest state found from 13 collinear starts. The list's distances and energies, per U, are from rougher runs with fewer k-points, on the structure relaxed from parallel spins. With the full k-points, and relaxed only where that promised a gain, this state lies 22 meV per U below parallel spins. The list leaves out further states, from +76 up.", "It has no run with spin–orbit coupling, since our DFT code can't add it with our PAW files that hold 4f electrons in the core, and we didn't run VASP with it on such a magnet."]}}